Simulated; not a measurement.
{"formula": "Y3IrZn3", "space_group": "C2/m", "property": "relaxed structure and formation energy", "method": {"name": "r²SCAN", "program": "dft", "known_error": "On alloys and other crystals with few anions or none in our tests, it missed measured formation enthalpies by 0.05 eV per atom and volumes by 1.5% on average. Its competing phases and elements may have used any of our builds. Put on one zero, their energies agreed within 0.13 meV per atom in nine of ten, but about one magnetic run in fifty ended in another state."}, "notes": ["A learned potential took the relaxation's first steps, and DFT finished it. No distortion of lower symmetry was looked for, except any that an order of spins or orbitals brings, so the crystal may be unstable against one.", "The values with spin–orbit coupling rest on a further run, with no atom moved. All the others leave it out.", "The hull is built from a list of measured and predicted phases of these elements, in the same method. Most of those were relaxed by a learned potential and then loosely by DFT, which in a few left the potential's cell as it was.", "In our tests the cohesive energies of 22 transition metals missed by 0.4 eV per atom on average, and a compound carries its elements' errors in proportion.", "The states at the Fermi level are averaged over about 0.1 eV.", "A label such as Y1 counts that element's sites, in the structure's order.", "The formation energy is relative to hcp Y (ferromagnetic in r²SCAN, unlike the real metal; the moments lower that metal by about 40 meV per Y atom), fcc Ir and hcp Zn.", "Our list of phases has no other structure of this formula, so none was compared."], "values": {"formation_energy_eV_per_atom": -0.521, "energy_above_hull_meV_per_atom": 76, "cohesive_energy_eV_per_atom": 3.93, "band_gap_eV": 0.0, "states_at_fermi_level_per_eV_per_atom": 0.77, "unenhanced_sommerfeld_coefficient_mJ_per_K2_per_mol_of_atoms": 1.81, "density_g_per_cm3": 7.13, "volume_Å3_per_atom": 21.79, "magnetic_order": "none", "formation_energy_with_spin_orbit_eV_per_atom": -0.515, "band_gap_with_spin_orbit_eV": 0.0, "states_at_fermi_level_with_spin_orbit_per_eV_per_atom": 0.76, "dimensions_of_bonding": 3, "is_polar": false, "nearest_neighbours_Å": {"Ir–Zn": 2.54, "Zn–Zn": 2.64, "Y–Ir": 2.85, "Y–Zn": 3.0}, "neighbours": {"Y1": "3 Ir (2 at 2.94 and 1 at 3.16 Å), 7 Zn at 3.04 to 3.28 Å and 4 Y (1 at 3.56, 1 at 3.66 and 2 at 3.78 Å)", "Y2": "7 Zn at 3.00 to 3.08 Å and 8 Y at 3.72 to 3.94 Å", "Y3": "2 Ir at 2.85 Å, 6 Zn at 3.01 to 3.27 Å and 5 Y (1 at 3.56, 2 at 3.77 and 2 at 3.78 Å)", "Ir": "4 Zn (2 at 2.54, 1 at 2.64 and 1 at 2.70 Å) and 5 Y (2 at 2.85, 2 at 2.94 and 1 at 3.16 Å)", "Zn1": "3 Ir (2 at 2.54 and 1 at 2.70 Å), 6 Y at 3.04 to 3.28 Å and 3 Zn (2 at 3.17 and 1 at 3.23 Å)", "Zn2": "2 Zn at 2.64 and 2.66 Å (112° apart) and 7 Y at 3.00 to 3.20 Å", "Zn3": "1 Zn at 2.64 Å, 1 Ir at 2.64 Å (Zn–Zn–Ir 110°) and 7 Y (2 at 3.01, 2 at 3.05 and 3 at 3.08 Å)"}, "shortest_distances_of_other_pairs_Å": {"Ir–Ir": 3.94}, "lowest_mixture_of_other_formulas": [{"formula": "YZn2", "space_group": "Imma", "share_of_atoms": 0.623, "formation_energy_eV_per_atom": -0.453, "structure_is_by_analogy": true}, {"formula": "Y5Ir3", "space_group": "P4/ncc", "share_of_atoms": 0.312, "formation_energy_eV_per_atom": -0.832, "structure_is_from": "the Materials Project"}, {"formula": "Y2Ir2Zn", "space_group": "Immm", "share_of_atoms": 0.065, "formation_energy_eV_per_atom": -0.843, "structure_is_from": "OQMD"}], "energy_above_that_mixture_meV_per_atom": 76}, "structure": {"cell": {"a": 10.677, "b": 3.944, "c": 15.058, "beta": 105.86}, "sites": [["Y", "4i", 0.0246, 0, 0.3845], ["Y", "4i", 0.1175, 0, 0.9218], ["Y", "4i", 0.2393, 0, 0.2406], ["Ir", "4i", 0.2754, 0, 0.6261], ["Zn", "4i", 0.343, 0, 0.4657], ["Zn", "4i", 0.3999, 0, 0.9246], ["Zn", "4i", 0.4779, 0, 0.773]], "relaxed_in": "r²SCAN", "before_relaxation": {"source": "a calculated one from the Alexandria database", "space_group": "C2/m", "cell": {"a": 10.735, "b": 3.929, "c": 15.259, "beta": 105.56}, "sites": [["Y", "4i", 0.0225, 0, 0.3836], ["Y", "4i", 0.1199, 0, 0.9228], ["Y", "4i", 0.239, 0, 0.2398], ["Ir", "4i", 0.2785, 0, 0.6285], ["Zn", "4i", 0.3432, 0, 0.4666], ["Zn", "4i", 0.399, 0, 0.9249], ["Zn", "4i", 0.481, 0, 0.7741]]}}, "notes_on_the_results": {"notes": ["No lower state came from starting with parallel or opposed spins."]}, "run_times": {"relaxation_and_ground_state": ["The learned potential PET-MAD, first guess at the structure, which DFT may not use (14 atoms): 17 s on 4 vCPUs (Intel Xeon).", "r²SCAN single point, 3 runs (14 atoms): from 26 s (120 k-points, light settings) to 61 s (36 k-points, spin-polarised) on 4 vCPUs (Intel Xeon), summing to 1.9 min.", "r²SCAN single point, 9 runs: from 17 s (14 atoms, 120 k-points, spin-polarised, light settings) to 1.9 min (28 atoms, 60 k-points, spin-polarised, light settings) on 16 vCPUs (Intel Xeon), summing to 7.4 min.", "r²SCAN relaxation (14 atoms, 120 k-points, 6 steps): 20 s on 16 vCPUs (Intel Xeon).", "r²SCAN single point with band energies (14 atoms, 144 k-points, bands at 236 k-points): 40 s on 16 vCPUs (Intel Xeon).", "r²SCAN single point with density of states (14 atoms, 100 k-points, 800-point k-mesh for the density of states): 34 s on 16 vCPUs (Intel Xeon).", "r²SCAN+SOC single point with density of states (14 atoms, 100 k-points, 800-point k-mesh for the density of states): 79 s on 16 vCPUs (Intel Xeon).", "Together these used 2.9 vCPU-hours."]}}